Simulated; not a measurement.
{"formula": "CoSc6Br10", "space_group": "P-1", "property": "refractive index and optical absorption", "method": {"name": "r²SCAN+rVV10 by independent particles, moved to HSE06's gap, without excitons, local fields, phonons or spin–orbit coupling", "program": "dft", "known_error": "In our test on pyrite, in which so large a shift was set by d levels, this method put the edge of absorption over 1 eV too high."}, "notes": ["HSE06 can hold up moments and open a false gap in a compound that is really a metal, as many with one d electron or a mixed valence are.", "The onsets share the error of HSE06's gap. We have no test on such magnets, and in our tests on 44 magnetic insulators of 3d metals HSE06 missed the measured gap by 0.7 eV on average.", "The remaining notes are on the crystal's structure and ground state.", "r²SCAN+rVV10 can choose the wrong magnetic order, or give one to a crystal that really has none."], "caution": "Some of these results are doubtful; see the notes after them.", "structure": {"cell": {"a": 6.779, "b": 8.446, "c": 8.586, "alpha": 107.75, "beta": 97.11, "gamma": 104.74}, "sites": [["Co", "1a", 0, 0, 0], ["Sc", "2i", 0.0293, 0.719, 0.9169], ["Sc", "2i", 0.1169, 0.0423, 0.7519], ["Sc", "2i", 0.3601, 0.1317, 0.173], ["Br", "2i", 0.0881, 0.3706, 0.8214], ["Br", "2i", 0.2081, 0.7361, 0.6492], ["Br", "2i", 0.2631, 0.0895, 0.4623], ["Br", "2i", 0.3523, 0.4541, 0.2738], ["Br", "2i", 0.4523, 0.8153, 0.0908]], "relaxed_in": "r²SCAN+rVV10", "starting_structure": "a guess, made by putting other elements into another crystal's structure, and relaxing or resizing it with learned potentials"}, "values": {"refractive_index_at_long_wavelengths": 2.5, "electronic_permittivity": 6.26, "refractive_index_at_589_nm": 2.68, "refractive_index_at_589_nm_by_polarisation": {"at 3° from a": 2.49, "at 19° from b": 2.75, "at 31° from c": 2.81}, "birefringence_at_long_wavelengths": 0.085, "birefringence_at_589_nm": 0.314, "abbe_number": null, "onset_of_direct_absorption_at_1_per_μm_eV": 1.01, "onset_above_band_gap_eV": 0.04, "onset_of_direct_absorption_at_10_per_μm_eV": 1.82, "direct_absorption_at_589_nm_per_μm": 20, "efficiency_of_an_ideal_solar_cell_0.5_μm_thick_by_direct_absorption_percent": 21.8}, "ground_state": {"method": "r²SCAN+rVV10", "program": "dft", "energy_above_hull_meV_per_atom": 3, "magnetic_order": "antiferromagnetic", "kind_of_order_is_decided_in_this_method": false}, "notes_on_the_results": {"notes": ["The shift to HSE06's gap, of 0.53 eV, is probably set by d or f levels. It would then be false for the other transitions, and this spectrum far from the real one.", "Every transition is moved up by 0.53 eV, which makes the least direct gap 1.01 eV, as in HSE06. The band gap in HSE06 is 0.97 eV, and without phonons nothing is absorbed between the two.", "The transition across r²SCAN+rVV10's least direct gap is weak: its Kane energy 2|p|²/m is 0.01 eV, as a mean over polarisations. The first transition at that point whose mean Kane energy is 1 eV or more lies 2.77 eV higher.", "Some polarisation reaches 1 per μm at 1.01 eV, and at 1.15 eV all of them do, a spread of 0.14 eV. The first polarisation lies along a and the last at 57° from c, 59° apart.", "Up to 8 eV, the mean ε₂, smoothed by 0.1 eV, has 6 peaks, of which the lowest in energy and the most prominent are 4.0 at 2.1 eV, 3.4 at 3.0 eV, 4.8 at 3.8 eV and 4.9 at 7.0 eV.", "Light of 589 nm lies above the direct gap, so the index there is the real part of a complex one, which we haven't tested and which can change fast with the wavelength. The mean index doesn't rise from 656 nm to 486, where it is 2.83 and 2.60, so it has no Abbe number.", "Sunlight (AM1.5G) offers 50.1 mA/cm² above the band gap of 0.97 eV, of which a film 500 nm thick on a mirror, with no reflection at its front, absorbs 35.3. With only the radiative loss of a perfect absorber with that gap, a film's efficiency would be 21.8%. That is as uncertain as the absorption near the edge.", "The shift exceeds the gap that it corrects, so the strength of the absorption near the edge is uncertain. Where that absorption is strong, the index is uncertain too, even at long wavelengths. In a magnet one shift for all transitions is crude, and those within an ion's own shell, which colour many such crystals, are missing.", "If this gap lies between the filled and the empty d levels of Co, HSE06 may overstate it, since in pyrite it sets such levels over 1 eV farther apart than GW does (Zhang and Jiang, 2021, Front. Chem. 9, 747972). The onsets would then be too high, and the index too low.", "The remaining notes are on the crystal's structure and ground state.", "The magnetic order is undecided, since the lowest states are too close to rank with confidence.", "The gap depends on the order: in r²SCAN+rVV10 and on the same k-points, another state, with a net moment of 1.0 μB per formula unit, has a gap that is 0.09 eV narrower.", "In r²SCAN+rVV10, a gap as narrow as this crystal's is often half the real one, or less."]}, "run_times": {"this_property": ["HSE06 single point with band energies, 2 runs (34 atoms, 8 k-points, bands at 6 k-points, spin-polarised): 2.1 to 2.5 min each on 32 vCPUs (Intel Xeon).", "PBEsol+U single point, 4 runs (34 atoms, 4 k-points, spin-polarised): 23 to 30 s each on 4 vCPUs (Intel Xeon), summing to 1.8 min.", "PBEsol+U search for the lowest filling of the orbitals (34 atoms, 4 k-points, spin-polarised, light settings): 96 s on 4 vCPUs (Intel Xeon).", "r²SCAN+rVV10 single point with independent-particle optics (34 atoms, 48 k-points, 24-point k-mesh for the optics, 382 bands, k·p interpolation between the k-points, spin-polarised): 7.9 min on 16 vCPUs (Intel Xeon).", "r²SCAN+rVV10 single point with independent-particle optics (34 atoms, 48 k-points, 1 k-point for the optics, 113 empty bands, spin-polarised): 3.2 min on 16 vCPUs (Intel Xeon).", "Together these used 5.6 vCPU-hours."]}}